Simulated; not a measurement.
{"formula": "CrSi2", "space_group": "P6_222", "property": "pair of antisites", "of": {"defect": "Cr and Si on each other's sites", "charge": 0}, "method": {"name": "r²SCAN supercell, relaxed in a fixed cell", "program": "dft", "known_error": "It wasn't checked against measurement; in seven tests a larger cell changed it by up to 0.34 eV, and may change it by more where the two atoms aren't neighbours or leave their sites."}, "notes": ["Two nearby atoms of unlike elements, from among Cr and Si, were exchanged in a supercell of 108 atoms that repeats every 10.8 Å, and all atoms were relaxed in the fixed cell.", "Only the neutral defect was calculated, though in a crystal with a gap a charged one may cost less.", "The remaining notes are on the crystal's structure and ground state.", "A real form can lie above another if it is made at high pressure or temperature. DFT can also misrank two forms, as r²SCAN puts rutile above anatase, and hcp Co above bcc.", "r²SCAN puts the magnetic metals Cr, Fe and Co too low in energy beside many of their compounds, so one that has been made can seem unstable, most of all where that element is among its competing phases.", "In an intermetallic compound, boride, carbide or silicide of a transition metal, the gap in r²SCAN can be too wide as well as too narrow."], "caution": "The crystal's structure or ground state is in some doubt; see the notes after the results.", "structure": {"cell": {"a": 4.365, "c": 6.314}, "sites": [["Cr", "3c", 0.5, 0, 0], ["Si", "6i", 0.1662, 0.3324, 0]], "relaxed_in": "r²SCAN", "starting_structure": "a measured one from the Crystallography Open Database"}, "values": {"energy_to_exchange_two_nearby_atoms_eV": 5.15}, "ground_state": {"method": "r²SCAN", "program": "dft", "energy_above_hull_meV_per_atom": 21, "magnetic_order": "none"}, "notes_on_the_results": {"notes": ["The cheapest pair is Cr–Si (2.52 Å), whose exchange takes 5.15 eV.", "The mean distance to the atoms that were nearest to each site goes from 2.49 to 2.52 Å with Si on Cr's site (1 Cr and 9 Si, which end at 2.36 to 2.76 Å) and from 2.49 to 2.55 Å with Cr on Si's site (6 Si and 4 Cr, which end at 2.36 to 2.82 Å).", "The exchanged atoms' moments: Cr +1.9 μB, against +0.0 on its own site. Each is counted in a sphere whose size follows the atom's shortest bond, so part of a change can come from that. It has a moment of 2.00 μB. The crystal's gap in r²SCAN is 0.57 eV, and the swap leaves 1.0 empty states in it, about 0.3 eV above the valence band. Further empty levels lie down to about 0.1 eV under the conduction band.", "A learned potential (PET-OMat) gave DFT its first guesses, and found no other low minimum by pushing the atoms around this pair, leaving aside any in which it goes back. Also relaxed: Cr–Si (2.45 Å), 0.36 eV higher.", "The remaining notes are on the crystal's structure and ground state.", "The crystal lies 21 meV per atom above another structure of this formula, one from the Materials Project in space group I4/mmm."]}, "run_times": {"this_property": ["The learned potential PET-OMat, relaxations of a supercell with an antisite pair (108 atoms, 2 defect positions): 36 s on 16 vCPUs (AMD EPYC).", "r²SCAN relaxation in a fixed cell, 5 runs (108 atoms, 3×3×3 k-mesh): from 2.2 min (4 steps) to 20 min (spin-polarised, 10 steps) on 16 vCPUs (AMD EPYC), summing to 39 min.", "r²SCAN single point, 3 runs (108 atoms, spin-polarised): from 4.0 min (32 k-points) to 4.4 min (3×3×3 k-mesh) on 16 vCPUs (AMD EPYC), summing to 13 min.", "r²SCAN single point, 2 runs (9 atoms): 10 s (324 k-points) and 10 s (384 k-points) on 4 vCPUs (AMD EPYC).", "Together these used 14 vCPU-hours.", "Its runs, timed or not, include those on the perfect crystal."]}}